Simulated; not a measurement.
{"step": "Ir(CH2CHCH2)* + H* → Ir* + CH3CHCH2*", "face": "Ir(100)", "about": "Part of a network of reactions for the thermal atomic layer deposition of Ir on itself. The slab was cut from the crystal at rev-vdW-DF2's lattice (a = 3.859 Å), and is 7.7 Å thick, with its lowest 60% of atoms held. In rev-vdW-DF2 its surface energy is 22% above that of the lowest face that was tried, (111). In rev-vdW-DF2's tests of this slab with Cl, CO and an adatom, a finer k-mesh than the energies' moved an energy of adsorption by up to 0.009 eV (0.5%), a wider cell (where the site was the same) by 0.02 eV (0.9%), and more held layers by 0.06 eV (3.3%), where the percentages are of those energies' mean size. This face is as it was cut. A real clean Ir(100) takes on a denser, nearly hexagonal top layer, which many adsorbates undo, and which wasn't calculated.", "method": "Plane-wave PAW DFT in our DFT code. rev-vdW-DF2 made the structures and vibrations, from starts that learned potentials proposed, and r²SCAN+rVV10, optB88-vdW and RPBE are single points on those structures. optB88-vdW is close kin to rev-vdW-DF2, so their agreement shows little, and RPBE has no dispersion, so it binds large fragments too weakly. A star marks what is adsorbed. Each fragment is alone in its cell on a clean face, where a film that grows is crowded and rough. Energies are electronic, with no zero-point energy unless they say so. The slab is Ir80, with its lowest 48 atoms held, in a cell of 1.19 nm² by 25 Å, with a dipole correction. Its k-mesh is 2×2 shifted for structures and 3×3 shifted for energies, which are extrapolated from a Gaussian smearing of 0.2 eV. Each energy had a search for lower electronic states. rev-vdW-DF2's also tested for a magnet, and the other methods have spin only where it found one. Wavenumbers are with the slab held still, so by the reduced mass the stretch of a bond to one of its atoms is too low, by up to about half where that atom is much the lighter. Reactants and products are each at their lowest found, and apart, from runs that aren't among those timed here. Atoms count as bonded within 1.22 times the sum of their covalent radii plus 0.1 Å, and hollows of different stacking aren't told apart.", "search": "The learned potential PET-MAD began 32 scans, and refined the lowest, which it also tried at 24 other places. Another learned potential climbed from 32 copies of the lowest tops. DFT tried 1 of the lowest paths, and a lower one may exist. Moves between sites and conformers are taken to be faster than the step. One calculator jumped between all these structures, which is the likely cause of any warning on its trajectory's energy.", "known_errors": ["Against 15 barriers of small molecules on Ru, Rh, Ir and NiAl, derived from measurements (three are those of functionals that match molecular beams, one of them RPBE), the mean absolute error was 0.41 eV (46% of the mean size) in rev-vdW-DF2, 0.50 (55%) in r²SCAN+rVV10, 0.35 (39%) in optB88-vdW and 0.16 (18%) in RPBE. On average rev-vdW-DF2 put the 7 from the gas 0.56 eV (77%) too low, the 5 splittings on the surface 0.29 eV (31%) too low and the 3 recombinations 0.28 eV (22%) too high. In rev-vdW-DF2, 29 differences between them of over 0.2 eV (0.87 on average) were 58% off, and 86% had the right sign. So rev-vdW-DF2 missed our pass mark (0.2 eV and 25%, with differences under 50% off and 85% right in sign). RPBE met it. Trends between faces are barely tested. No measured case had a halogen, a precursor or a large ligand, or was on Mo or a silicide.", "In all 26 whole reactions that were checked against tabulated enthalpies (of metal halides, carbonyls and RuO₄), all four methods put the way from the gaseous precursor to the film too far uphill, by a mean 1.6 to 1.9 eV a molecule (47% to 57% of the mean size). Their spread doesn't show this error, and how it's shared among the steps is unknown.", "A random 162 steps were searched again on PET-MAD alone, about three times as hard and from another seed. In rev-vdW-DF2 its top was over 0.1 eV lower (about 14% of a typical barrier) in 24, and that much higher in 11. Only 10 of the lower ones were converged saddles that lead to the products, and those were at most 0.5 eV lower.", "As a test of the program alone, VASP made r²SCAN+rVV10 single points on the same structures for 1099 steps of smaller fragments without spin. Its barriers differed from our DFT code's by a mean 0.004 eV (0.6% of their mean size), and by at most 0.03."], "outcome": "The top is a saddle that was converged on DFT's forces, with a negative curvature along its mode. DFT relaxations from its two sides gave the structures before and after it. Those could stop at 0.05 eV/Å, so either may be a shelf and no true minimum. It's the highest point of a path of several stages, not all of which DFT followed. The Ir–C distance is already 2.75 Å in the minimum before this saddle, which is past what counts as a bond. ", "top_above_the_reactants_eV": {"rev-vdW-DF2": 1.12, "r²SCAN+rVV10": 1.19, "optB88-vdW": 1.16, "RPBE": 1.24, "range": "0.12 eV, 10% of their mean size (0.07 eV without RPBE)"}, "reaction_energy_eV": {"rev-vdW-DF2": 0.54, "r²SCAN+rVV10": 0.69, "optB88-vdW": 0.44, "RPBE": 0.41, "range": "0.28 eV, 54% of their mean size (0.25 eV without RPBE)", "signs": "agree"}, "rates": {"about": "By transition-state theory, at kT/h over the highest in free energy of the top and the two sides, with no tunnelling, diffusion or count of equivalent paths. Where two fragments meet, a constant is per site, and is to be multiplied by both coverages. The adsorbate's atoms vibrate harmonically on a rigid slab, with imaginary modes and those under 50 cm⁻¹ raised to that, which understates the entropy of what is loosely bound.", "°C": [200, 300, 400], "forward": {"rev-vdW-DF2_zero_point_change_to_the_top_eV": -0.03, "rev-vdW-DF2_prefactor_over_the_top_at_300_°C_per_s": "4.7e+12", "log10_rate_constant_per_s": {"rev-vdW-DF2": [1.0, 3.0, 4.5], "r²SCAN+rVV10": [0.3, 2.5, 4.0], "optB88-vdW": [0.6, 2.7, 4.2], "RPBE": [-0.3, 2.0, 3.6], "range": [1.3, 1.0, 0.9], "range_without_RPBE": [0.7, 0.5, 0.5]}}, "backward": {"rev-vdW-DF2_zero_point_change_to_the_top_eV": -0.16, "rev-vdW-DF2_prefactor_over_the_top_at_300_°C_per_s": "8.8e+11", "log10_rate_constant_per_s": {"rev-vdW-DF2": [7.5, 8.3, 8.8], "r²SCAN+rVV10": [8.4, 9.0, 9.5], "optB88-vdW": [6.0, 7.0, 7.8], "RPBE": [4.8, 6.1, 7.0], "range": [3.6, 2.9, 2.5], "range_without_RPBE": [2.4, 2.0, 1.7]}}}, "in_rev-vdW-DF2": {"apart": {"Ir(CH2CHCH2)*": "Ir to 4 Ir; C to 1 Ir (×2)", "H*": "H to 2 Ir", "Ir*": "Ir to 4 Ir", "CH3CHCH2*": "C to 1 Ir (×2)"}, "along_the_path": {"before": {"eV_against_the_top_on_the_structures_mesh": -0.5, "parting_Ir1–C2_Å": 2.75, "forming_C7–H10_Å": 2.41, "bonded": "Ir to 4 Ir; C to 1 Ir (×3); H to 2 Ir"}, "top": {"eV_against_the_top_on_the_structures_mesh": 0.0, "parting_Ir1–C2_Å": 2.71, "forming_C7–H10_Å": 1.45, "bonded": "Ir to 4 Ir; C to 1 Ir (×3); H to 1 Ir"}, "after": {"eV_against_the_top_on_the_structures_mesh": -0.35, "parting_Ir1–C2_Å": 2.76, "forming_C7–H10_Å": 1.11, "bonded": "Ir to 4 Ir; C to 1 Ir (×2)"}}, "at_the_top": {"bonds_to_the_slab_Å": {"Ir1–Ir(s)": [2.52, 2.53, 2.56, 2.56], "C2–Ir(s)": [2.13], "C5–Ir(s)": [2.14], "C7–Ir(s)": [2.35], "H10–Ir(s)": [1.72]}, "own_bonds_Å": {"C2–H4": 1.14, "C2–C5": 1.5, "C5–C7": 1.5}, "bader_charge_e": -0.17, "bader_charges_e": {"Ir1": -0.05, "C2": -0.12, "C5": -0.08, "C7": -0.12}, "work_function_eV": {"clean": 5.81, "with_it": 4.91}, "d_band_centre_of_the_bonded_atoms_when_clean_eV": -2.02, "largest_move_of_a_slab_atom_Å": 0.2, "wavenumbers_cm-1": "832i 93 108 150 156 162 184 385 425 445 508 612 688 806 852 890 992 1063 1082 1107 1123 1253 1328 1378 1706 2480 2911 2950 3004 3028", "structure_Å": "Ir1 0.00 0.00 1.69; C2 -2.25 1.43 2.17; H3 -2.17 2.45 2.55; H4 -1.62 0.77 2.85; C5 -3.67 0.94 2.07; H6 -4.38 1.56 2.64; C7 -3.92 -0.52 2.26; H8 -3.28 -1.00 3.03; H9 -4.96 -0.78 2.48; H10 -3.05 -1.29 1.39; Ir(s) 1.34 -1.39 0.06; Ir(s) 1.34 1.41 0.06; Ir(s) -1.37 -1.40 0.04; Ir(s) -1.48 1.45 0.18; Ir(s) -4.16 1.38 0.03; Ir(s) -4.17 -1.37 0.09"}}, "run_times": ["a search for a fragment's poses with the learned potential PET-MAD (89 atoms): 839 s on 16 vCPUs (Intel Xeon).", "a search for a step's saddles with the learned potential PET-MAD (90 atoms): 3,113 s on 16 vCPUs (AMD EPYC).", "rev-vdW-DF2 search for a saddle and its ends in our DFT code, with the learned potential PET-MAD choosing the steps, 2 runs (90 atoms): 548 to 960 s each on 16 vCPUs (AMD EPYC).", "rev-vdW-DF2 relaxation of a slab in our DFT code (80 atoms): 58 s on 16 vCPUs (Intel Xeon).", "rev-vdW-DF2 single point on a slab in our DFT code, with a search for lower electronic states, 3 runs (80 to 90 atoms): 29 to 641 s each on 16 vCPUs (AMD EPYC).", "r²SCAN+rVV10 single point on a slab in our DFT code, with a search for lower electronic states, 2 runs (80 to 90 atoms): 193 to 554 s each on 16 vCPUs (AMD EPYC, Intel Xeon).", "optB88-vdW single point on a slab in our DFT code, with a search for lower electronic states, 2 runs (80 to 90 atoms): 49 to 66 s each on 16 vCPUs (AMD EPYC).", "RPBE single point on a slab in our DFT code, with a search for lower electronic states, 2 runs (80 to 90 atoms): 55 to 56 s each on 16 vCPUs (AMD EPYC).", "searches for saddles and their ends with a learned potential, and not DFT (90 atoms): 8 s on one shared H100.", "rev-vdW-DF2 force constants of an adsorbate by finite differences in our DFT code, 2 runs (90 atoms): 718 to 746 s each on 16 vCPUs (AMD EPYC)."]}